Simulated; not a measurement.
{"formula": "Ba2Sr2Fe4O11", "space_group": "Cmmm", "property": "phonon spectrum", "method": {"name": "harmonic phonons by finite displacements in r²SCAN+U", "program": "The DFT code for the forces and phonopy 4.13 for the interpolation, with our own scripts for the force constants and sums", "known_error": "In our tests on crystals that r²SCAN makes magnetic metals, the highest optical frequency at Γ, without any longitudinal shift, was typically 4% from the measured one and at worst 19% (12 crystals), but it gave a stable ferromagnet (hcp Co) a large imaginary mode in two programs."}, "notes": ["The force constants are from frozen waves at 6 distinct wavevectors, on a superlattice that is at least 7 Å across.", "The electrons are smeared by 0.15 eV, which weakens any anomaly that comes from the Fermi surface.", "On a superlattice under 10 Å across the displacements may be off by 5% or more, since it has few of the long waves on which they rest.", "The sums over the modes are given whether or not the crystal survives to each temperature, and leave out anharmonicity, thermal expansion, the electrons' part and the spins' part.", "The k-points can move a metal's low modes far: in our tests a denser mesh raised one by half in one metal, and made a large imaginary one real in another.", "An instability that the Fermi surface causes between the calculated wavevectors could be missed, as could a weak one to a uniform strain.", "The Debye temperature is that of a Debye spectrum with the same mean frequency, and can lie far from the usual one, which rests on the sound waves.", "The dispersion's lines are in the reciprocal axes of the conventional cell, and run from Γ up to the wave that doubles the primitive cell. A point with * is interpolated, which is least sure for the lowest branches, and can make a real mode imaginary. On a superlattice under 10 Å across, a low mode with * can be off by half or more, as one was in our test of HfVGe.", "Wavevectors q are in the reciprocal axes of the conventional cell. After ≡ comes the shortest equivalent one.", "The remaining notes are on the crystal's structure and ground state.", "r²SCAN+U can choose the wrong magnetic order, or give one to a crystal that really has none."], "caution": "Some of these results are doubtful; see the notes after them.", "values": {"has_imaginary_modes": false, "highest_frequency_cm-1": 613, "optical_frequencies_at_gamma_cm-1": [91, 109, 109, 114, 115, 125, 128, 142, 144, 153, 161, 172, 172, 173, 178, 182, 184, 185, 190, 190, 221, 233, 256, 258, 260, 267, 279, 287, 294, 306, 311, 313, 314, 314, 325, 326, 343, 346, 349, 356, 387, 401, 409, 428, 442, 444, 455, 490, 505, 507, 534, 554, 566, 575], "frequencies_at_zone_boundary_cm-1": {"q = (1, 0, 0) ≡ (0, 1, 0)": [64, 67, 86, 86, 90, 101, 109, 117, 125, 128, 134, 146, 158, 161, 163, 163, 165, 179, 183, 186, 187, 191, 206, 214, 235, 240, 262, 264, 266, 280, 292, 298, 300, 304, 310, 311, 319, 321, 328, 331, 360, 370, 371, 386, 404, 405, 432, 434, 435, 448, 493, 506, 531, 536, 556, 558, 560], "q = (1/2, 1/2, 0)": [68, 80, 84, 90, 99, 102, 112, 117, 124, 129, 130, 135, 156, 163, 164, 171, 182, 185, 186, 196, 198, 209, 213, 221, 224, 250, 250, 268, 269, 279, 282, 290, 302, 304, 312, 313, 321, 322, 328, 335, 348, 349, 371, 392, 424, 433, 447, 450, 453, 475, 489, 503, 505, 520, 556, 558, 568], "q = (0, 0, 1/2)": [91, 104, 111, 114, 119, 123, 124, 125, 131, 139, 144, 155, 163, 167, 169, 170, 172, 185, 193, 199, 204, 226, 233, 242, 244, 259, 261, 262, 267, 267, 276, 287, 293, 308, 322, 322, 328, 340, 345, 345, 351, 359, 361, 378, 383, 383, 395, 428, 431, 433, 435, 450, 513, 529, 555, 569, 594], "q = (1, 0, 1/2) ≡ (0, 1, 1/2)": [91, 98, 102, 109, 119, 123, 127, 130, 141, 142, 144, 147, 157, 160, 175, 177, 179, 186, 195, 196, 196, 213, 231, 232, 241, 241, 268, 271, 273, 282, 283, 290, 295, 302, 313, 317, 317, 340, 342, 346, 354, 366, 369, 372, 378, 382, 388, 412, 434, 447, 450, 473, 517, 526, 542, 556, 606], "q = (1/2, 1/2, 1/2)": [96, 97, 111, 112, 116, 117, 128, 134, 137, 137, 140, 148, 173, 174, 182, 199, 200, 202, 207, 212, 218, 218, 219, 235, 238, 238, 245, 251, 269, 289, 295, 297, 298, 303, 323, 324, 343, 346, 349, 356, 366, 366, 370, 386, 388, 390, 412, 413, 429, 440, 443, 449, 470, 519, 560, 566, 613]}, "dispersion_cm-1": {"(ζ, 0, 0)": {"ζ = 0": [0, 0, 0, 91, 109, 109, 114, 115, 125, 128, 142, 144, 153, 161, 172, 172, 173, 178, 182, 184, 185, 189, 190, 221, 233, 256, 258, 260, 267, 279, 287, 294, 306, 311, 313, 314, 314, 325, 326, 343, 346, 349, 356, 387, 401, 409, 428, 442, 444, 455, 490, 505, 507, 534, 554, 566, 575], "ζ = 1/2*": [70, 82, 82, 89, 93, 110, 111, 115, 118, 127, 132, 140, 151, 164, 171, 178, 182, 185, 186, 189, 202, 204, 210, 218, 220, 254, 258, 268, 269, 278, 284, 295, 295, 302, 313, 313, 316, 320, 322, 331, 347, 360, 375, 400, 409, 436, 447, 450, 453, 479, 489, 500, 505, 521, 555, 562, 566], "ζ = 1": [64, 67, 86, 86, 90, 101, 109, 117, 125, 128, 134, 146, 158, 161, 163, 163, 165, 179, 183, 186, 187, 191, 206, 214, 235, 240, 262, 264, 266, 280, 292, 298, 300, 304, 310, 311, 319, 321, 328, 331, 360, 370, 371, 386, 404, 405, 432, 434, 435, 448, 493, 506, 531, 536, 556, 558, 560]}, "(0, ζ, 0)": {"ζ = 0": [0, 0, 0, 91, 109, 109, 114, 115, 125, 128, 142, 144, 153, 161, 172, 172, 173, 178, 182, 184, 185, 189, 190, 221, 233, 256, 258, 260, 267, 279, 287, 294, 306, 311, 313, 314, 314, 325, 326, 343, 346, 349, 356, 387, 401, 409, 428, 442, 444, 455, 490, 505, 507, 534, 554, 566, 575], "ζ = 1/2*": [39, 40, 63, 90, 102, 104, 109, 116, 125, 127, 142, 149, 157, 161, 168, 168, 170, 172, 179, 183, 185, 189, 210, 212, 242, 250, 252, 261, 267, 280, 288, 294, 304, 307, 313, 321, 323, 326, 328, 330, 339, 364, 366, 383, 387, 422, 431, 438, 445, 447, 492, 506, 518, 533, 555, 562, 570], "ζ = 1": [64, 67, 86, 86, 90, 101, 109, 117, 125, 128, 134, 146, 158, 161, 163, 163, 165, 179, 183, 186, 187, 191, 206, 214, 235, 240, 262, 264, 266, 280, 292, 298, 300, 304, 310, 311, 319, 321, 328, 331, 360, 370, 371, 386, 404, 405, 432, 434, 435, 448, 493, 506, 531, 536, 556, 558, 560]}, "(0, 0, ζ)": {"ζ = 0": [0, 0, 0, 91, 109, 109, 114, 115, 125, 128, 142, 144, 153, 161, 172, 172, 173, 178, 182, 184, 185, 189, 190, 221, 233, 256, 258, 260, 267, 279, 287, 294, 306, 311, 313, 314, 314, 325, 326, 343, 346, 349, 356, 387, 401, 409, 428, 442, 444, 455, 490, 505, 507, 534, 554, 566, 575], "ζ = 1/4*": [73, 81, 93, 101, 102, 116, 117, 127, 127, 129, 134, 140, 162, 168, 170, 181, 190, 190, 196, 209, 214, 219, 221, 237, 251, 251, 253, 256, 265, 271, 289, 291, 306, 307, 319, 324, 330, 331, 336, 338, 342, 364, 371, 379, 381, 415, 416, 417, 422, 422, 438, 464, 523, 542, 552, 569, 579], "ζ = 1/2": [91, 104, 111, 114, 119, 123, 124, 125, 131, 139, 144, 155, 163, 167, 169, 170, 172, 185, 193, 199, 204, 226, 233, 242, 244, 259, 261, 262, 267, 267, 276, 287, 293, 308, 322, 322, 328, 340, 345, 345, 351, 359, 361, 378, 383, 383, 395, 428, 431, 433, 435, 450, 513, 529, 555, 569, 594]}}, "density_of_states": {"bin_width_cm-1": 40, "percent_of_modes": [0, 2, 10, 10, 13, 9, 9, 11, 9, 8, 7, 4, 2, 4, 3, 0]}, "mean_frequency_cm-1": 282, "mean_frequency_by_element_cm-1": {"Ba": 118, "Sr": 141, "Fe": 261, "O": 345}, "debye_temperature_of_the_mean_frequency_K": 541, "widest_gap_cm-1": 0, "zero_point_energy_meV_per_atom": 52.4, "vibrational_free_energy_meV_per_atom": {"50 K": 52, "100 K": 51, "200 K": 40, "298 K": 21, "600 K": -77, "1000 K": -265}, "vibrational_entropy_J_per_K_mol_atoms": {"50 K": 1.2, "100 K": 5.4, "200 K": 14.9, "298 K": 22.7, "600 K": 38.6, "1000 K": 50.9}, "isochoric_heat_capacity_J_per_K_mol_atoms": {"50 K": 3.2, "100 K": 9.6, "200 K": 17.7, "298 K": 21.0, "600 K": 23.8, "1000 K": 24.5}, "isochoric_specific_heat_at_298_K_J_per_g_K": 0.47, "mean_on_site_force_constant_N_per_m": {"Ba": 127, "Sr": 112, "Fe": 261, "O": 125}, "rms_displacement_along_one_axis_at_298_K_Å": {"Ba": 0.072, "Sr": 0.074, "Fe": 0.063, "O": 0.085}, "rms_displacement_along_one_axis_at_0_K_Å": {"Ba": 0.034, "Sr": 0.038, "Fe": 0.038, "O": 0.06}, "rms_displacement_by_axis_at_298_K_Å": {"Ba": {"a": 0.069, "b": 0.077, "c": 0.07}, "Sr": {"a": 0.074, "b": 0.074, "c": 0.074}, "Fe": {"a": 0.069, "b": 0.059, "c": 0.061}, "O": {"a": 0.083, "b": 0.087, "c": 0.084}}}, "structure": {"cell": {"a": 7.928, "b": 15.663, "c": 3.902}, "sites": [["Ba", "4e", 0.25, 0.25, 0], ["Sr", "4g", 0.2653, 0, 0], ["Fe", "4j", 0, 0.1295, 0.5], ["Fe", "4j", 0, 0.3776, 0.5], ["O", "2c", 0.5, 0, 0.5], ["O", "4i", 0, 0.1066, 0], ["O", "4i", 0, 0.3788, 0], ["O", "4j", 0, 0.2522, 0.5], ["O", "8q", 0.236, 0.1142, 0.5]], "relaxed_in": "r²SCAN+U (U = 2.5 eV on Fe)", "starting_structure": "a guess, made by putting other elements into another crystal's structure, and relaxing or resizing it with learned potentials"}, "ground_state": {"method": "r²SCAN+U", "program": "dft", "energy_above_hull_meV_per_atom": 12, "magnetic_order": "antiferromagnetic"}, "notes_on_the_results": {"notes": ["The zone's boundary is listed only where a wave doubles the cell. The softest mode there has 63% of its kinetic energy on Ba, 23% on Fe and 12% on O, and moves the atoms mostly along a. Ba moves furthest.", "The spectrum has no gap wider than 6 cm⁻¹.", "It's calculated as a metal, without LO–TO splitting, so if the real crystal has a gap, the top of each band of modes may be too low.", "The forces are those of its calculated antiferromagnetic order at 0 K.", "The remaining notes are on the crystal's structure and ground state.", "The crystal comes out as a metal with its U, which suits insulators: a U favours moments, and an order of charges or orbitals that would open a gap can be missed."]}, "run_times": {"this_property": ["r²SCAN+U single point, 88 runs (spin-polarised): from 77 s (38 atoms, 96 k-points) to 7.1 min (76 atoms, 48 k-points) on 16 vCPUs, summing to 5.1 h.", "phonopy, phonon spectrum and thermal properties from given force constants (19 atoms): 2 s on 4 vCPUs (AMD EPYC).", "phonopy, phonon density of states from given force constants (19 atoms): 2 s on 4 vCPUs (AMD EPYC).", "phonopy, phonon dispersion from given force constants (19 atoms): 2 s on 4 vCPUs (AMD EPYC).", "Together these used 82 vCPU-hours."]}}